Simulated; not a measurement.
{"formula": "K3Ta(O2)4", "space_group": "I-42m", "property": "band gap", "method": {"name": "HSE06, without phonons or spin–orbit coupling, but for the values that name the coupling", "program": "dft"}, "notes": ["The change that spin–orbit coupling makes to the gap is from HSE06 made self-consistent with it.", "Coordinates of k are in the reciprocal axes of the conventional cell."], "values": {"band_gap_eV": 5.46, "gap_type": "indirect", "valence_top_at": "zone-boundary point k = (0.5, 0.5, 0)", "conduction_bottom_at": "zone-boundary point k = (0, 0, 1)", "least_direct_gap_eV": 5.6, "least_direct_gap_at": "zone-boundary point k = (0, 0, 1)", "band_gap_with_spin_orbit_eV": 5.46, "least_direct_gap_with_spin_orbit_eV": 5.6}, "structure": {"cell": {"a": 6.811, "c": 7.763}, "sites": [["K", "2a", 0, 0, 0], ["K", "4d", 0, 0.5, 0.25], ["Ta", "2b", 0, 0, 0.5], ["O", "8i", 0.1399, 0.1399, 0.3095], ["O", "8i", 0.2127, 0.2127, 0.4796]], "relaxed_in": "r²SCAN", "starting_structure": "a calculated one from the Materials Project"}, "ground_state": {"method": "r²SCAN", "program": "dft", "energy_above_hull_meV_per_atom": 122, "band_gap_eV": 3.95, "band_gap_with_spin_orbit_eV": 3.95, "magnetic_order": "none"}, "notes_on_the_results": {"on_the_method": {"known_error": "In our tests on 35 oxides of early transition metals to which it gave over 4 eV, HSE06's gap was always wider than the measured one, mostly an edge of absorption, by 1.0 eV on average."}}, "run_times": {"this_property": ["HSE06 single point with band energies, 2 runs (12 atoms, 3×3×3 k-mesh): 11 s (bands at 3 k-points) and 12 s (bands at 6 k-points) on 16 vCPUs (AMD EPYC).", "HSE06+SOC single point with band energies (12 atoms, 3×3×3 k-mesh, bands at 3 k-points): 1.9 min on 16 vCPUs (Intel Xeon).", "Together these used 36 vCPU-minutes."]}}